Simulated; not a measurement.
{"formula": "SrGa2O4", "space_group": "P2_1/c", "property": "point defect", "of": {"defect": "Si on Ga's site", "site": ["Ga", "4e", 0.2585, 0.6142, 0.9296]}, "method": {"name": "DD-RSH-CAM supercell at one k-point, with the atoms relaxed from where r²SCAN left them after a search in PBEsol, and corrected for its size, with r²SCAN's changes of energy in a larger supercell of 224 atoms", "program": "VASP 6.6.1, with our DFT code for the band gap and the permittivities, and pydefect 0.10.1 for the correction", "known_error": "Seventeen donors' levels were 0.19 eV from measured ones on average, but the six deeper than 0.1 eV were 0.4 off and the worst 1.7; those tests had no larger supercell and no relaxation in the hybrid."}, "notes": ["Only the nearest neighbours are listed, so longer bonds may be left out. An element's sites are numbered in the order in which the structure lists them.", "In our tests on nine oxides of Zn, Cd or main-group metals, DD-RSH-CAM's gap was always wider than the measured one, by 0.7 eV on average. So this gap may be too wide, and levels may lie nearer one edge or both than is given.", "The remaining notes are on the crystal's structure and ground state.", "The gap in r²SCAN is typically 20 to 30% too narrow, by our tests."], "caution": "Some of these results are doubtful; see the notes after them.", "structure": {"cell": {"a": 8.119, "b": 10.752, "c": 12.002, "beta": 131.05}, "sites": [["Sr", "4e", 0.2035, 0.1532, 0.1994], ["Sr", "4e", 0.2208, 0.6089, 0.2256], ["Ga", "4e", 0.1683, 0.1144, 0.905], ["Ga", "4e", 0.2585, 0.6142, 0.9296], ["Ga", "4e", 0.3486, 0.1371, 0.5677], ["Ga", "4e", 0.4025, 0.6348, 0.593], ["O", "4e", 0.0829, 0.5353, 0.7498], ["O", "4e", 0.1056, 0.2413, 0.4542], ["O", "4e", 0.1852, 0.7164, 0.4163], ["O", "4e", 0.2449, 0.5197, 0.0524], ["O", "4e", 0.3165, 0.0266, 0.0794], ["O", "4e", 0.3144, 0.1165, 0.8355], ["O", "4e", 0.4524, 0.135, 0.472], ["O", "4e", 0.4637, 0.7176, 0.7516]], "relaxed_in": "r²SCAN", "starting_structure": "a calculated one from the Materials Project"}, "values": {"host_band_gap_eV": 6.62, "stable_charges": [1, -1], "further_charges_may_be_stable": true, "transition_levels": [{"charges": "+1/-1", "above_valence_band_eV": 6.23, "below_conduction_band_eV": 0.39}]}, "ground_state": {"method": "r²SCAN", "program": "our DFT code", "energy_above_hull_meV_per_atom": 0, "magnetic_order": "none"}, "notes_on_the_results": {"notes": ["Charges from +1 to −1 were calculated, in a supercell of 112 atoms whose images lie 12.0 Å apart. There, at one mean-value k-point, away from Γ, VASP relaxed 46 defect structures with PBEsol, and then, with r²SCAN, the best at each charge that the defect held. A relaxation stops, often at its first step in the second functional, once it is predicted to gain under 4 meV more in the first or 8 meV in the second, and that gain is counted. One that runs out of steps may have up to 50 meV left. The size correction (after Kumagai and Oba) uses a static permittivity of 8.9 to 13.2 by axis. Each of three sites of Ga had its own search through the charges. The numbers here are for the site Ga2, on which the defect costs least in r²SCAN, to within 0.05 eV, at a charge of 0. Of the four sites that Ga has, only three were calculated.", "VASP then relaxed the perfect cell and three of the defect's structures in DD-RSH-CAM, on the same lattice. The perfect cell's atoms moved by up to 0.11 Å, which gained 0.68 eV, and the defect's structures were given the same moves beforehand. The valence-band top is the perfect cell's highest level, moved by r²SCAN's step from its k-point to the true top. The gap of 6.62 eV is DD-RSH-CAM's by our DFT code on r²SCAN's structure, plus the 0.13 eV by which relaxing widened it at the cell's k-point. DD-RSH-CAM's share of exact exchange falls from 100% at short range to 31% at long range, which is the inverse of the crystal's electronic permittivity, and is half way between at 0.4 Å.", "With r²SCAN, VASP also relaxed the states that are stable or nearly so in a larger supercell, of 224 atoms whose images lie 16.1 Å apart, and corrected them likewise. That changed their energies by −0.01 eV at +1, −0.02 eV at 0 and +0.01 eV at −1. DD-RSH-CAM wasn't run in that cell, and its energies at those charges are given the same changes.", "As the Fermi level rises through the gap, the defect's charge goes from +1 to −1. (+1/−1) lies 6.23 eV above the valence-band top and 0.39 eV below the conduction-band bottom. It takes more than one electron at once (negative U), and there the charge 0 lies 0.35 eV higher by a hydrogen-like estimate.", "Counting from the valence-band top, the study from r²SCAN's energies, in HSE06's gap of 4.5 eV, has (+1/0) at 4.36 eV. That puts (+1/0) 0.17 eV below HSE06's conduction-band bottom. That study's energy at a charge of 0 isn't plain r²SCAN's, whose self-interaction tends to spread a carrier. The trapped electron's energy is taken from its orbital, as calculated in the same structure without that carrier. Not all of that study's levels are settled.", "At a charge of +1, it has 4 O at 1.61 to 1.64 Å, where Ga had 4 O at 1.80 to 1.87 Å. At a charge of −1, it has 4 O at 1.60 to 1.65 Å, where Ga had 4 O at 1.80 to 1.87 Å, and lies 0.4 Å off the site, and one O atom has moved 1.2 Å off its site.", "The defect's own relaxation in DD-RSH-CAM gained 0.04 eV at +1, 0.07 eV at 0 and 0.14 eV at −1.", "At a charge of −1 the extra electrons spread widely from each of the search's usual starting structures that settled in PBEsol, whose conduction band lies too low. So four distorted starting structures were relaxed again at a k-point where that band lies 0.63 eV higher. The lowest structure that kept those electrons localised was relaxed in r²SCAN at the usual k-point, and kept them there too.", "The levels on the other sites are only for information, and are from r²SCAN's energies in the first supercell, counted from HSE06's valence-band top. On Ga3 it costs 0.11 eV less in mid-gap, and has (+1/0) shallow, about 0.041 eV from the conduction-band bottom by a hydrogen-like model. On Ga4 it costs 0.19 eV more in mid-gap, and has (+1/0) shallow, about 0.041 eV from the conduction-band bottom by a hydrogen-like model.", "No starting structure put a second electron into the first one's distortion, so a state with two may lie lower than any here, which would deepen its level or add one.", "A charge of 0 came out stable in r²SCAN, and here its energy is only an estimate, so the level that skips it may be false."]}, "run_times": {"this_property": ["Our DFT code, r²SCAN DFPT permittivity and Born charges with their ground state (56 atoms, 16 k-points, further k-points of its own for the field's response): 1.8 min on 16 vCPUs (AMD EPYC).", "Our DFT code, RPA@r²SCAN dielectric matrix at one q-point with its ground state (56 atoms, 1 k-point, 3,296 empty bands, 100 eV screening cutoff): 6.2 min on 16 vCPUs (Intel Xeon).", "Our DFT code, DD-RSH-CAM single point (56 atoms, 8 k-points): 5.1 min on 32 vCPUs (Intel Xeon).", "Our DFT code, DD-RSH-CAM's screened stand-in single point with band energies (56 atoms, 8 k-points, bands at 5 k-points): 7.2 min on 32 vCPUs (Intel Xeon).", "Our DFT code, r²SCAN single point (56 atoms, 16 k-points): 11 s on 16 vCPUs (AMD EPYC).", "Our DFT code, HSE06 single point with band energies (56 atoms, 8 k-points, bands at 5 k-points): 5.8 min on 32 vCPUs (AMD EPYC).", "Our DFT code, r²SCAN single point with band energies (56 atoms, 36 k-points, bands at 4 k-points): 20 s on 16 vCPUs (AMD EPYC).", "Our DFT code, r²SCAN DFPT Γ-point phonons, permittivity and Born charges with their ground state (56 atoms, 16 k-points, further k-points of its own for the field's response): 9.4 min on 16 vCPUs (AMD EPYC).", "pydefect, finite-size charge corrections, 53 runs: 2 to 4 s each on 4 vCPUs, summing to 2.4 min.", "Its runs, timed or not, include those on the perfect crystal, and the semilocal search for the defect's structures."]}}